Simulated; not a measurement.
{"formula": "Sc5Ag", "space_group": "Cm", "property": "electric field gradients and quadrupole couplings", "method": {"name": "r²SCAN", "program": "dft", "known_error": "In our tests on 74 crystals, none a known magnet or with a U, 83 quadrupole couplings lay typically 10% from the measured ones, but small ones can be far off, and in four salts with nearly degenerate d orbitals Fe's Mössbauer splittings were mostly 1.6 to 3 times too large."}, "notes": ["The gradients are for atoms at rest. Vzz is the tensor's principal value of largest size. A coupling is the size of eQVzz/h, for the isotope's tabulated quadrupole moment Q (Stone, IAEA, INDC(NDS)-0833, 2021). A site's number counts its element's sites in the structure's order.", "The gradients are those of the magnetic state, whose order, uneven filling of the orbitals or slight distortion can give a site a gradient or an asymmetry that the structure's symmetry forbids. Where it makes a site's atoms differ, the largest is given. An NQR line leaves out the hyperfine field of that order, which would split it."], "caution": "Some of these results are doubtful; see the notes after them.", "values": {"sites": {"Sc1": {"Vzz_1e21_V_per_m2": 1.01, "asymmetry": 0.75, "Vzz_axis": "towards a neighbouring Sc", "isotope": "45Sc", "quadrupole_coupling_size_MHz": 5.36, "highest_NQR_line_MHz": 1.08}, "Sc2": {"Vzz_1e21_V_per_m2": -0.99, "asymmetry": 0.77, "Vzz_axis": "at 78° to its shortest bond (to Ag)", "isotope": "45Sc", "quadrupole_coupling_size_MHz": 5.24, "highest_NQR_line_MHz": 1.05}, "Sc3": {"Vzz_1e21_V_per_m2": -0.62, "asymmetry": 0.07, "Vzz_axis": "towards a neighbouring Sc", "isotope": "45Sc", "quadrupole_coupling_size_MHz": 3.31, "highest_NQR_line_MHz": 0.709}, "Sc4": {"Vzz_1e21_V_per_m2": -0.81, "asymmetry": 0.74, "Vzz_axis": "along b (towards a neighbouring Sc)", "isotope": "45Sc", "quadrupole_coupling_size_MHz": 4.31, "highest_NQR_line_MHz": 0.87}, "Sc5": {"Vzz_1e21_V_per_m2": -2.07, "asymmetry": 0.44, "Vzz_axis": "along b", "isotope": "45Sc", "quadrupole_coupling_size_MHz": 11.0, "highest_NQR_line_MHz": 2.32}, "Ag": {"Vzz_1e21_V_per_m2": -4.24, "asymmetry": 0.08}}}, "structure": {"cell": {"a": 16.017, "b": 3.365, "c": 5.267, "beta": 99.02}, "sites": [["Sc", "2a", 0, 0, 0], ["Sc", "2a", 0.1266, 0, 0.5468], ["Sc", "2a", 0.3203, 0, 0.9171], ["Sc", "2a", 0.4486, 0, 0.4724], ["Sc", "2a", 0.7812, 0, 0.3997], ["Ag", "2a", 0.6501, 0, 0.9927]], "relaxed_in": "r²SCAN", "starting_structure": "a calculated one from the Alexandria database"}, "ground_state": {"method": "r²SCAN", "program": "dft", "energy_above_hull_meV_per_atom": 67, "magnetic_order": "antiferromagnetic"}, "notes_on_the_results": {"notes": ["At Ag, a coarser mesh of k-points may change the gradient by up to a quarter, or by 0.04 × 10²¹ V/m² where it is small.", "The remaining notes are on the crystal's structure and ground state.", "The crystal's relaxation began in space group Amm2 with 6 atoms in the primitive cell, and didn't keep that symmetry.", "Another structure of this formula, one from Alexandria in space group P4/mmm, lies 16 meV per atom below the crystal.", "DFT often gives a metal weak moments that the real one lacks, so this one's may not be real."]}, "run_times": {"this_property": ["r²SCAN single point with electric field gradients (12 atoms, 750 k-points, spin-polarised): 5.6 min on 16 vCPUs (Intel Xeon).", "r²SCAN single point with electric field gradients (12 atoms, 375 k-points, spin-polarised): 9.7 min on 4 vCPUs (Intel Xeon).", "Together these used 2.1 vCPU-hours."]}}